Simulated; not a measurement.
{"formula": "Ba5SnTe6", "space_group": "C2/m", "property": "point defect", "of": {"defect": "Dy on Sn's site"}, "method": {"name": "r²SCAN+rVV10 supercell at one k-point, searched from several starting structures in PBEsol, corrected for its size, and set against HSE06's band edges, with the 4f electrons of Dy held in the core, as many as Dy³⁺ has", "program": "VASP 6.6.1, with our DFT code for the band edges and the permittivity, and pydefect 0.10.1 for the correction", "known_error": "This sort of defect wasn't checked systematically, but donors' levels deeper than 0.1 eV were 0.4 eV from measured ones on average, and anion vacancies' 0.6 eV; any level at which the 4f shell of Dy gains or loses an electron is missing, and so is any charge that needs one; formation energies were 0.5 eV off for Schottky and Frenkel pairs, nearly all in halides, and a like calculation of neutral oxygen vacancies was 0.8 eV off."}, "notes": ["Charges from +1 to −3 were calculated, in a supercell of 48 atoms whose images lie 12.9 Å apart. There, at one mean-value k-point, away from Γ, VASP relaxed 20 defect structures with PBEsol, and then, with r²SCAN+rVV10, the best at each charge that the defect held. A relaxation stops, often at its first step in the second functional, once it is predicted to gain under 4 meV more in the first or 8 meV in the second, and that gain is counted. One that runs out of steps may have up to 50 meV left. The size correction (after Kumagai and Oba) uses a static permittivity of 24 to 33 by axis.", "Only the nearest neighbours are listed, so longer bonds may be left out.", "The remaining notes are on the crystal's structure and ground state.", "The gap in r²SCAN+rVV10 is typically 20 to 30% too narrow, by our tests.", "With spin–orbit coupling a gap in r²SCAN+rVV10 is usually too narrow, so it needn't be nearer the real one than the gap without."], "caution": "Some of these results are doubtful; see the notes after them.", "structure": {"cell": {"a": 8.472, "b": 14.67, "c": 8.472, "beta": 109.51}, "sites": [["Ba", "2a", 0, 0, 0], ["Ba", "4g", 0, 0.3315, 0], ["Ba", "4h", 0, 0.1661, 0.5], ["Sn", "2d", 0, 0.5, 0.5], ["Te", "4i", 0.2618, 0, 0.7429], ["Te", "8j", 0.2403, 0.34, 0.7414]], "relaxed_in": "r²SCAN+rVV10", "starting_structure": "a calculated one from the Alexandria database"}, "values": {"host_band_gap_eV": 2.3, "stable_charges": [1, 0], "transition_levels": [{"charges": "+1/0", "above_valence_band_eV": 2.29, "below_conduction_band_eV": 0.01, "kind": "shallow donor"}], "formation_energy_with_fermi_level_at_valence_band_top_eV": {"+1": -1.2, "0": 1.09}, "formation_energy_with_fermi_level_in_mid_gap_eV": -0.05, "growth_for_these_energies": {"favours_the_defect": "most", "chemical_potentials_from_elements_at_0_K_eV": {"Dy": -3.48, "Sn": 0.0}, "in_equilibrium_with": ["the phases into which the crystal would decompose, in its place", "elemental Sn", "solid BaTe from the Materials Project", "solid SnTe from the Materials Project", "solid BaDy₂Te₄ from the Materials Project"]}}, "ground_state": {"method": "r²SCAN+rVV10", "program": "our DFT code", "energy_above_hull_meV_per_atom": 37, "magnetic_order": "none"}, "notes_on_the_results": {"notes": ["Aligned by the mean electrostatic potential, HSE06's valence-band top lies 0.21 eV below r²SCAN+rVV10's, and its conduction-band bottom 0.16 eV above r²SCAN+rVV10's, whose gap is 1.93 eV with the supercell's settings. These values leave out spin–orbit coupling, which narrows the ground state's gap by 0.13 eV. Unless it is said below, a deep level stays put while those edges move, so its depth changes by that edge's shift.", "The level (+1/0) is shallow: no deeper state of its electron was found by a search that began in PBEsol, and a hydrogen-like model with a calculated band mass of 0.4 free-electron masses binds it by under 0.01 eV.", "At a charge of +1, it has 6 Te at 3.17 Å, where Sn had 6 Te at 3.33 Å.", "These energies put the crystal 37 meV per atom above its competing phases of other formulas, so it is taken as level with them, which narrows the chemical potentials' range or fixes them.", "The 4f electrons of Dy are held in the core, so any band edge, level or trapping that they would bring is left out. At a charge of −1 the extra electrons spread widely from each of the search's usual starting structures that settled in PBEsol, whose conduction band lies too low. So four distorted starting structures were relaxed again at a k-point where that band lies 0.37 eV higher. None gave a settled structure with those electrons localised in the gap. A DX centre isn't ruled out.", "With the Fermi level at the valence-band top, the formation energy is 3.69 eV at a charge of −1, 6.30 eV at −2 and 9.04 eV at −3. By these runs those charges are never stable, and in a larger cell the defect may not keep them.", "With the Fermi level less than 1.20 eV above the valence-band top its energy is below zero, so it would form until it had pushed the Fermi level back."]}, "run_times": {"this_property": ["Our DFT code, r²SCAN single point, 2 runs (12 atoms): 12 s (3×3×3 k-mesh) and 26 s (84 k-points) on 4 vCPUs (AMD EPYC).", "Our DFT code, r²SCAN single point with band energies, 2 runs (12 atoms, 3×3×3 k-mesh): 12 s (bands at 37 k-points) and 16 s (bands at 52 k-points) on 16 vCPUs (AMD EPYC).", "Our DFT code, r²SCAN single point with band energies (12 atoms, 3×3×3 k-mesh, bands at 10 k-points): 16 s on 4 vCPUs (AMD EPYC).", "Our DFT code, HSE06 single point with band energies, 2 runs (12 atoms, 3×3×3 k-mesh): 2.9 min (bands at 1 k-point) and 3.9 min (bands at 4 k-points) on 16 vCPUs (AMD EPYC).", "Our DFT code, r²SCAN single point with band energies (12 atoms, 36 k-points, bands at 4 k-points): 23 s on 4 vCPUs (AMD EPYC).", "Our DFT code, r²SCAN DFPT Γ-point phonons, permittivity and Born charges with their ground state (12 atoms, 32 k-points, further k-points of its own for the field's response): 67 s on 16 vCPUs (AMD EPYC).", "Our DFT code, r²SCAN DFPT Γ-point phonons with their ground state (12 atoms, 5×5×5 k-mesh): 1.8 min on 16 vCPUs (AMD EPYC).", "pydefect, finite-size charge corrections, 24 runs: 2 to 3 s each on 4 vCPUs, summing to 55 s.", "Its runs, timed or not, include those on the perfect crystal, and any on an element, but not those behind its hull of competing phases."]}}